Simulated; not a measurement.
{"formula": "CaRh2Ga5", "space_group": "Immm", "property": "relaxed structure and formation energy", "method": {"name": "r²SCAN", "program": "dft", "known_error": "On alloys and other crystals with few anions or none in our tests, it missed measured formation enthalpies by 0.05 eV per atom and volumes by 1.5% on average. Its competing phases and elements may have used any of our builds. Put on one zero, their energies agreed within 0.13 meV per atom in nine of ten, but about one magnetic run in fifty ended in another state."}, "notes": ["A learned potential took the relaxation's first steps, and DFT finished it. No distortion of lower symmetry was looked for, except any that an order of spins or orbitals brings, so the crystal may be unstable against one.", "The hull is built from a list of measured and predicted phases of these elements, in the same method. Most of those were relaxed by a learned potential and then loosely by DFT, which in a few left the potential's cell as it was.", "In our tests the cohesive energies of 22 transition metals missed by 0.4 eV per atom on average, and a compound carries its elements' errors in proportion.", "The states at the Fermi level are averaged over about 0.1 eV.", "A label such as Ga1 counts that element's sites, in the structure's order.", "The formation energy is relative to fcc Ca, fcc Rh and α-Ga.", "Our list of phases has no other structure of this formula, so none was compared."], "values": {"formation_energy_eV_per_atom": -0.582, "energy_above_hull_meV_per_atom": 80, "cohesive_energy_eV_per_atom": 3.98, "band_gap_eV": 0.0, "states_at_fermi_level_per_eV_per_atom": 0.37, "unenhanced_sommerfeld_coefficient_mJ_per_K2_per_mol_of_atoms": 0.88, "density_g_per_cm3": 6.99, "volume_Å3_per_atom": 17.66, "magnetic_order": "none", "dimensions_of_bonding": 3, "is_polar": false, "nearest_neighbours_Å": {"Rh–Ga": 2.4, "Ca–Ga": 3.24}, "neighbours": {"Ca": "10 Ga (8 at 3.24 and 2 at 3.57 Å), 4 Rh at 3.33 Å and 2 Ca at 3.87 Å", "Rh": "7 Ga (1 at 2.40, 2 at 2.47 and 4 at 2.58 Å) and 2 Ca at 3.33 Å", "Ga1": "2 Rh at 2.40 Å (180° apart), 8 Ga at 2.82 Å and 2 Ca at 3.57 Å", "Ga2": "3 Rh (1 at 2.47 and 2 at 2.58 Å), 6 Ga at 2.82 to 2.98 Å and 2 Ca at 3.24 Å"}, "shortest_distances_of_other_pairs_Å": {"Rh–Rh": 3.87}, "lowest_mixture_of_other_formulas": [{"formula": "Ca2Rh3Ga9", "space_group": "C2/c", "share_of_atoms": 0.875, "formation_energy_eV_per_atom": -0.653, "structure_is_from": "Alexandria"}, {"formula": "RhGa", "space_group": "Pm-3m", "share_of_atoms": 0.125, "formation_energy_eV_per_atom": -0.727, "structure_is_from": "the Materials Project"}], "energy_above_that_mixture_meV_per_atom": 80}, "structure": {"cell": {"a": 3.869, "b": 7.141, "c": 10.226}, "sites": [["Ca", "2a", 0, 0, 0], ["Rh", "4j", 0.5, 0, 0.2649], ["Ga", "2d", 0.5, 0, 0.5], ["Ga", "8l", 0, 0.2001, 0.3553]], "relaxed_in": "r²SCAN", "before_relaxation": {"source": "a calculated one from the Alexandria database", "space_group": "Immm", "cell": {"a": 3.863, "b": 7.315, "c": 10.273}, "sites": [["Ca", "2a", 0, 0, 0], ["Rh", "4j", 0.5, 0, 0.2632], ["Ga", "2d", 0.5, 0, 0.5], ["Ga", "8l", 0, 0.2014, 0.3557]]}}, "notes_on_the_results": {"notes": ["No lower state came from starting with parallel or opposed spins."]}, "run_times": {"relaxation_and_ground_state": ["The learned potential PET-MAD, first guess at the structure, which DFT may not use (8 atoms): 17 s on 4 vCPUs (AMD EPYC).", "r²SCAN single point, 6 runs (8 atoms): from 8 s (288 k-points, light settings) to 23 s (288 k-points, spin-polarised, light settings) on 4 vCPUs (AMD EPYC), summing to 91 s.", "r²SCAN single point, 4 runs (16 atoms, 144 k-points, spin-polarised, light settings): 10 to 13 s each on 16 vCPUs (AMD EPYC), summing to 45 s.", "r²SCAN relaxation, 2 runs (8 atoms): 9 s (288 k-points, 6 steps) and 12 s (640 k-points, 5 steps) on 16 vCPUs (AMD EPYC).", "r²SCAN single point with band energies (8 atoms, 320 k-points, bands at 268 k-points): 12 s on 16 vCPUs (AMD EPYC).", "Together these used 28 vCPU-minutes."]}}